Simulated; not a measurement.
{"formula": "La7Sb", "space_group": "Fm-3m", "property": "optical response and colour of a metal", "method": {"name": "r²SCAN", "program": "dft", "known_error": "In our tests on 21 metals, its reflectance near 633 nm missed the measured one by 4 percentage points in the median, but by 19 to 28 in copper, TiN and AuAl₂, and in an earlier test by 38 in VN."}, "notes": ["The spectrum is that of independent particles, without local fields or spin–orbit coupling. The free electrons' damping isn't calculated, but taken as 0.1 eV. The transitions between bands are smeared by 0.1 eV, and their lifetimes, which would smooth peaks and dips, are left out.", "A reflectance is a flat surface's at normal incidence, and the colour is that of its mirror reflection in daylight. They and ε are means over polarisations. The film is free-standing and has that mean ε, and the sunlight is AM1.5G. The sphere is far smaller than the wavelength, and a value for a range is a mean over photon energy.", "r²SCAN misplaces the f levels of La, so the transitions from or to them are unreliable.", "The lowest plasmon is taken as the first energy at which ε₁ rises through zero with an ε₂ under 2, or under 5 if that zero is sharp. The strongest peak of energy loss can lie far higher. Over 8 eV ε₁ often grazes zero, so the plasmon can be many eV wide, and another zero could have counted. Its energy hasn't been tested against measurement."], "values": {"unscreened_plasma_energy_of_free_electrons_eV": 3.11, "lowest_plasmon_eV": 10.01, "interband_onset_eV": null, "reflectance_percent": {"450 nm": 62, "550 nm": 72, "633 nm": 71, "650 nm": 72}, "permittivity_at_633_nm": {"ε1": -15, "ε2": 18}, "interband_ε2": {"0.5 eV": 169, "0.75 eV": 106, "1 eV": 63, "1.25 eV": 35, "1.5 eV": 26, "2 eV": 18, "3 eV": 8.7, "5 eV": 5.5}, "plasmonic_quality_−ε1/ε2_at_633_nm": 0.81, "colour_CIELAB": {"L*": 88, "a*": -4, "b*": 7, "C*": 8}, "sunlight_absorbed_by_an_opaque_piece_percent": 25, "daylight_through_a_10_nm_film_percent": 24, "absorption_of_a_small_sphere_in_water_um2_per_um3": {"400 to 700 nm": 18, "700 to 1350 nm": 2.8}, "mean_interband_ε2_from_800_to_2500_nm": 73}, "structure": {"cell": {"a": 10.218}, "sites": [["La", "4a", 0, 0, 0], ["La", "24d", 0, 0.25, 0.25], ["Sb", "4b", 0.5, 0.5, 0.5]], "relaxed_in": "r²SCAN", "starting_structure": "a calculated one from the Alexandria database"}, "ground_state": {"method": "r²SCAN", "program": "dft", "energy_above_hull_meV_per_atom": 83, "magnetic_order": "none"}, "notes_on_the_results": {"notes": ["With the transitions between bands, the lowest plasmon lies at 10.01 eV, where the mean ε₁ rises through zero and ε₂, with the free electrons' part, is 0.59.", "Up to 8 eV, the mean ε₂ of the transitions between bands has a local peak of 8.8 at 4.2 eV. It is already over 1 at 0.3 eV, the lowest energy that is looked at, so no onset is given. A clear window, in which it stays under 1 just above the plasmon, is looked for only where the plasmon lies under 5 eV.", "Between 0.5 and 5 eV, a small sphere of it in water absorbs with its most prominent peak at 3.89 eV, where its cross-section for each volume is 67 μm² per μm³ and ε is −3.1 + 6.2i. By 5 eV that cross-section has risen further, to 96. The sphere's plasmon needs ε₁ near −3.5 and a small ε₂."]}, "run_times": {"this_property": ["r²SCAN single point with independent-particle optics (8 atoms, 6×6×6 k-mesh, 203 bands, k·p interpolation between the k-points): 59 s on 4 vCPUs (AMD EPYC)."]}}